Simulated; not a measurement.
{"formula": "BaCu2F6", "space_group": "C2/m", "property": "magnetic ground state among collinear orders", "method": {"name": "r²SCAN+U (U = 3 eV on Cu)", "program": "dft", "known_error": "It can choose the wrong order, or give one to a crystal that really has none, and on three antiferromagnets of divalent Cu in our tests, r²SCAN with a U made the strongest coupling 1.3 to 1.9 times the measured one. Its competing phases and elements may have used one too. Put on one zero, their energies agreed within 0.13 meV per atom in nine of ten, but about one magnetic run in fifty ended in another state."}, "notes": ["The moments are spins alone, and a site's is that within a sphere whose radius is about 0.4 of its atom's shortest bond.", "A label such as F2 counts that element's sites, in the structure's order.", "In our tests on five chlorides and bromides, the gap in r²SCAN with a U was up to 1.5 eV too narrow. We have tested no fluoride, whose gap may be several eV too narrow.", "With a U, an order of the d orbitals can distort a crystal far more than it really does."], "caution": "Some of these results are doubtful; see the notes after them.", "structure": {"cell": {"a": 5.65, "b": 8.931, "c": 5.573, "beta": 93.96}, "sites": [["Ba", "2a", 0, 0, 0], ["Cu", "4h", 0, 0.3329, 0.5], ["F", "4i", 0.3821, 0, 0.3002], ["F", "8j", 0.1662, 0.1924, 0.7056]], "relaxed_in": "r²SCAN+U (U = 3 eV on Cu)", "starting_structure": "a calculated one from the Alexandria database"}, "values": {"magnetic_order": "antiferromagnetic", "kind_of_order_is_decided_in_this_method": true, "net_moment_μB_per_formula_unit": 0.0, "site_moments_μB": {"Cu": [0.81, -0.81], "F2": [0.05, -0.05]}, "list_of_orders": [{"order": "the ground state's order (spins opposed in all of the Cu–Cu pairs at 2.97 Å, none at 3.19 Å and none at 5.58 Å)", "energy_meV_per_magnetic_atom": -2.2}, {"order": "spins opposed in all of the Cu–Cu pairs at 2.97 Å, none at 3.19 Å and all at 5.58 Å", "energy_meV_per_magnetic_atom": -2.2}, {"order": "spins opposed in all of the Cu–Cu pairs at 2.97 Å, half at 3.19 Å and all at 5.58 Å", "energy_meV_per_magnetic_atom": -2.1}, {"order": "spins opposed in all of the Cu–Cu pairs at 2.97 Å, half at 3.19 Å and none at 5.58 Å", "energy_meV_per_magnetic_atom": -2.0}, {"order": "parallel spins", "energy_meV_per_magnetic_atom": 0}]}, "ground_state": {"method": "r²SCAN+U", "program": "dft", "energy_above_hull_meV_per_atom": 38}, "notes_on_the_results": {"notes": ["By their coarse meshes of k-points, the list's energies can be several meV off.", "The crystal's relaxation began in space group P-31m with 9 atoms in the primitive cell, and didn't keep that symmetry.", "Spins are opposed in all of the Cu–Cu pairs at 2.98 Å and in none at 3.19 Å. The spins form (010) layers 1.5 to 3.0 Å apart, two up and two down.", "This is the lowest state found from 13 collinear starts. The list's distances and energies, per Cu, are from rougher runs with fewer k-points, on the structure relaxed from parallel spins. With the two compared states relaxed and with the full k-points, this state lies 2.5 meV per Cu below parallel spins. The list leaves out further states, from −1.9 up.", "The electrons with a U may settle in several states, and this is the lowest that a search found in this cell. The orbitals with a U have less symmetry than the starting structure, and the atoms were free to follow. A run that starts from free atoms' orbitals, with high parallel spins, ends instead in a metal. That lies 102 meV per atom above the lowest state that a search of the orbitals finds, with both on a starting guess that a learned potential had relaxed and DFT hadn't."]}}